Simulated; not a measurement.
{"formula": "Cs2GeS3", "space_group": "C2/m", "property": "Bader charges", "method": {"name": "r²SCAN+rVV10, with Bader's analysis of the density", "program": "our DFT code", "known_error": "In our tests on over 100 crystals, our DFT code's and VASP's mean charges of an element differed by 0.01 e in the median, and by about 0.3 e at most, in perchlorates, where our DFT code's match a calculation with all the electrons."}, "notes": ["Sites are numbered by element in the order of the structure's list, and are given only where an element's atoms differ by 0.05 e or more.", "A Bader charge is not an oxidation state: in a salt it's usually smaller, and in an alloy it also counts how the atoms share the space.", "Our own script averages the atoms' charges, and gives any maximum of the density on a bond between two like atoms of a non-metal or metalloid to those atoms.", "The remaining notes are on the crystal's structure and ground state.", "The gap in r²SCAN+rVV10 is typically 20 to 30% too narrow, by our tests."], "structure": {"cell": {"a": 13.687, "b": 7.159, "c": 9.911, "beta": 124.47}, "sites": [["Cs", "4i", 0.0798, 0, 0.3576], ["Cs", "4i", 0.2997, 0, 0.1835], ["Ge", "4i", 0.3847, 0, 0.819], ["S", "4g", 0, 0.2659, 0], ["S", "4i", 0.2111, 0, 0.7753], ["S", "4i", 0.3912, 0, 0.6065]], "relaxed_in": "r²SCAN+rVV10", "starting_structure": "a calculated one, made by putting other elements into a structure from the Materials Project or the Crystallography Open Database and relaxing it with the learned potential PET-OMat"}, "values": {"mean_charges_e": {"Cs": 0.82, "Ge": 1.41, "S": -1.02}, "charges_of_unlike_sites_e": {"S1": -0.95, "S2": -1.06, "S3": -1.04}, "mean_basin_volumes_Å3": {"Cs": 38.9, "Ge": 13.4, "S": 36.0}}, "ground_state": {"method": "r²SCAN+rVV10", "program": "our DFT code", "energy_above_hull_meV_per_atom": 0, "magnetic_order": "none"}, "run_times": {"this_property": ["Our DFT code, r²SCAN+rVV10 single point with Bader charges (12 atoms, 108 k-points): 12 s on 16 vCPUs (AMD EPYC)."]}}